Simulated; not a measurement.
{"formula": "Cs4KLiFe2F12", "space_group": "R-3m", "property": "phonon spectrum", "method": {"name": "harmonic phonons by finite displacements in r²SCAN+U", "program": "The DFT code for the forces and phonopy 4.13 for the interpolation, with our own scripts for the force constants and sums", "known_error": "In our tests of r²SCAN on magnetic insulators, mostly with a U, the highest optical frequency at Γ, without any longitudinal shift, was typically 1% from the measured one and at worst 35% (17 crystals), and the entropy, which lacks the spins' part, up to 22% too low (4)."}, "notes": ["The force constants are from frozen waves at 4 distinct wavevectors, on a superlattice that is at least 12 Å across.", "The LO–TO splitting is from Born charges and ε∞ found by perturbation theory with PBEsol+U, on the crystal as relaxed in PBEsol+U, with a U of 3.5 eV on Fe, so the longitudinal modes and the highest frequency are less sure than the rest.", "The sums over the modes are given whether or not the crystal survives to each temperature, and leave out anharmonicity, thermal expansion and the spins' part.", "An instability between the calculated wavevectors could be missed, as could a weak one to a uniform strain.", "The Debye temperature is that of a Debye spectrum with the same mean frequency, and can lie far from the usual one, which rests on the sound waves.", "The dispersion's lines are in the reciprocal axes of the conventional cell, and run from Γ up to the wave that doubles the primitive cell. A point with * is interpolated, which is least sure for the lowest branches, and can make a real mode imaginary. At ζ = 0 the longitudinal modes have their shift for that direction.", "Wavevectors q are in the reciprocal axes of the conventional cell.", "The remaining notes are on the crystal's structure and ground state.", "In our tests on five chlorides and bromides, the gap in r²SCAN with a U was up to 1.5 eV too narrow. We have tested no fluoride, whose gap may be several eV too narrow.", "r²SCAN+U can choose the wrong magnetic order, or give one to a crystal that really has none."], "caution": "The crystal's structure or ground state is in some doubt; see the notes after the results.", "values": {"has_imaginary_modes": false, "highest_frequency_cm-1": 565, "optical_frequencies_at_gamma_cm-1": [46, 46, 52, 52, 52, 55, 62, 63, 66, 66, 78, 78, 78, 80, 80, 90, 92, 92, 109, 109, 139, 143, 151, 160, 160, 168, 168, 172, 174, 174, 221, 221, 233, 238, 238, 244, 249, 249, 260, 260, 286, 290, 290, 328, 355, 355, 382, 382, 447, 466, 466, 475, 475, 492, 494, 544, 565], "frequencies_at_zone_boundary_cm-1": {"q = (0, 0, 3/2)": [25, 25, 34, 34, 42, 53, 53, 55, 55, 59, 66, 66, 77, 77, 80, 80, 82, 87, 98, 98, 100, 102, 102, 111, 144, 150, 162, 162, 168, 168, 179, 179, 198, 214, 214, 234, 236, 236, 250, 250, 251, 264, 264, 289, 289, 307, 327, 356, 356, 381, 381, 468, 468, 473, 473, 490, 493, 523, 544, 565], "q = (0, 1/2, 1)": [44, 44, 47, 49, 50, 52, 53, 58, 58, 63, 67, 69, 73, 75, 80, 84, 88, 89, 92, 97, 98, 110, 118, 124, 150, 158, 161, 161, 162, 167, 170, 177, 181, 222, 224, 231, 234, 236, 250, 256, 261, 264, 281, 288, 290, 298, 323, 354, 370, 382, 403, 445, 466, 466, 475, 492, 504, 508, 528, 558], "q = (1/2, 0, 1/2)": [44, 44, 47, 49, 49, 52, 55, 58, 60, 64, 70, 72, 75, 77, 79, 80, 89, 89, 98, 99, 100, 100, 113, 114, 150, 158, 166, 167, 169, 169, 172, 175, 180, 214, 218, 226, 237, 241, 248, 258, 266, 268, 275, 286, 289, 298, 325, 355, 367, 381, 412, 442, 468, 469, 473, 478, 492, 526, 531, 559]}, "dispersion_cm-1": {"(ζ, 0, 0)": {"ζ = 0": [0, 0, 0, 46, 46, 52, 52, 54, 55, 62, 63, 66, 66, 78, 78, 78, 80, 82, 90, 92, 109, 109, 112, 139, 143, 151, 160, 168, 168, 171, 172, 174, 187, 221, 221, 233, 238, 238, 244, 249, 254, 260, 260, 286, 290, 296, 328, 355, 355, 382, 386, 447, 466, 466, 475, 492, 494, 534, 544, 565], "ζ = 3/4*": [33, 34, 43, 43, 49, 52, 56, 56, 61, 63, 63, 65, 75, 76, 76, 81, 85, 87, 94, 98, 101, 101, 109, 125, 147, 154, 164, 164, 165, 168, 176, 178, 183, 214, 221, 230, 237, 241, 247, 249, 261, 265, 269, 289, 294, 296, 325, 355, 360, 381, 397, 452, 469, 471, 473, 489, 494, 524, 532, 562], "ζ = 3/2": [44, 44, 47, 49, 50, 52, 53, 58, 58, 63, 67, 69, 73, 75, 80, 84, 88, 89, 92, 97, 98, 110, 118, 124, 150, 158, 161, 161, 162, 167, 170, 177, 181, 222, 224, 231, 234, 236, 250, 256, 261, 264, 281, 288, 290, 298, 323, 354, 370, 382, 403, 445, 466, 466, 475, 492, 504, 508, 528, 558]}, "(ζ, ζ, 0)": {"ζ = 0": [0, 0, 0, 46, 46, 52, 52, 54, 55, 62, 63, 66, 66, 78, 78, 78, 80, 82, 90, 92, 109, 109, 112, 139, 143, 151, 160, 168, 168, 171, 172, 174, 187, 221, 221, 233, 238, 238, 244, 249, 254, 260, 260, 286, 290, 296, 328, 355, 355, 382, 386, 447, 466, 466, 475, 492, 494, 534, 544, 565], "ζ = 1/3*": [44, 45, 48, 48, 49, 57, 60, 61, 61, 65, 67, 68, 76, 77, 79, 82, 86, 91, 92, 99, 102, 107, 112, 116, 151, 159, 162, 165, 168, 168, 169, 177, 179, 218, 221, 227, 237, 241, 244, 260, 260, 273, 279, 283, 295, 295, 323, 358, 361, 396, 398, 442, 464, 473, 480, 489, 492, 514, 525, 558], "ζ = 1/2": [44, 44, 47, 49, 50, 52, 53, 58, 58, 63, 67, 69, 73, 75, 80, 84, 88, 89, 92, 97, 98, 110, 118, 124, 150, 158, 161, 161, 162, 167, 170, 177, 181, 222, 224, 231, 234, 236, 250, 256, 261, 264, 281, 288, 290, 298, 323, 354, 370, 382, 403, 445, 466, 466, 475, 492, 504, 508, 528, 558]}, "(0, 0, ζ)": {"ζ = 0": [0, 0, 0, 46, 46, 52, 52, 52, 55, 62, 66, 66, 78, 78, 78, 80, 80, 86, 90, 92, 92, 109, 109, 139, 143, 151, 160, 160, 168, 168, 174, 174, 187, 221, 221, 238, 238, 244, 244, 249, 249, 260, 260, 290, 290, 303, 328, 355, 355, 382, 382, 466, 466, 475, 475, 491, 492, 521, 544, 565], "ζ = 3/4*": [15, 15, 29, 41, 41, 52, 54, 54, 54, 61, 66, 66, 77, 77, 80, 80, 80, 89, 90, 94, 94, 106, 106, 128, 143, 150, 163, 163, 166, 166, 177, 177, 193, 218, 218, 237, 237, 237, 249, 249, 249, 262, 262, 290, 290, 305, 327, 355, 355, 381, 381, 467, 467, 474, 474, 491, 492, 522, 544, 565], "ζ = 3/2": [25, 25, 34, 34, 42, 53, 53, 55, 55, 59, 66, 66, 77, 77, 80, 80, 82, 87, 98, 98, 100, 102, 102, 111, 144, 150, 162, 162, 168, 168, 179, 179, 198, 214, 214, 234, 236, 236, 250, 250, 251, 264, 264, 289, 289, 307, 327, 356, 356, 381, 381, 468, 468, 473, 473, 490, 493, 523, 544, 565]}}, "density_of_states": {"bin_width_cm-1": 40, "percent_of_modes": [2, 23, 14, 5, 12, 7, 9, 5, 4, 4, 1, 7, 4, 4, 1]}, "mean_frequency_cm-1": 214, "mean_frequency_by_element_cm-1": {"Cs": 59, "K": 165, "Li": 349, "Fe": 281, "F": 247}, "debye_temperature_of_the_mean_frequency_K": 411, "widest_gap_cm-1": 29, "branch_groups": [{"branches": 33, "range_cm-1": [0, 198], "kinetic_energy_percent": {"F": 49, "Cs": 36}}, {"branches": 13, "range_cm-1": [214, 307], "kinetic_energy_percent": {"F": 73, "Fe": 13, "Li": 11}}, {"branches": 1, "range_cm-1": [323, 328], "kinetic_energy_percent": {"F": 87, "Fe": 13}}, {"branches": 2, "range_cm-1": [354, 370], "kinetic_energy_percent": {"F": 94}}, {"branches": 2, "range_cm-1": [381, 412], "kinetic_energy_percent": {"F": 81, "Li": 16}}, {"branches": 8, "range_cm-1": [441, 544], "kinetic_energy_percent": {"F": 69, "Fe": 24}}, {"branches": 1, "range_cm-1": [558, 565], "kinetic_energy_percent": {"Li": 48, "F": 40, "Fe": 12}}], "zero_point_energy_meV_per_atom": 39.8, "vibrational_free_energy_meV_per_atom": {"50 K": 39, "100 K": 34, "200 K": 15, "298 K": -14, "600 K": -145, "1000 K": -377}, "vibrational_entropy_J_per_K_mol_atoms": {"50 K": 5.1, "100 K": 12.6, "200 K": 24.3, "298 K": 32.8, "600 K": 49.1, "1000 K": 61.6}, "isochoric_heat_capacity_J_per_K_mol_atoms": {"50 K": 7.9, "100 K": 13.9, "200 K": 19.8, "298 K": 22.2, "600 K": 24.2, "1000 K": 24.7}, "isochoric_specific_heat_at_298_K_J_per_g_K": 0.483, "mean_on_site_force_constant_N_per_m": {"Cs": 32, "K": 69, "Li": 58, "Fe": 350, "F": 91}, "rms_displacement_along_one_axis_at_298_K_Å": {"Cs": 0.143, "K": 0.112, "Li": 0.148, "Fe": 0.103, "F": 0.152}, "rms_displacement_along_one_axis_at_0_K_Å": {"Cs": 0.048, "K": 0.055, "Li": 0.093, "Fe": 0.044, "F": 0.074}, "rms_displacement_by_axis_at_298_K_Å": {"Cs": {"c": 0.158, "perpendicular to c": 0.135}, "K": {"c": 0.11, "perpendicular to c": 0.113}, "Li": {"c": 0.117, "perpendicular to c": 0.162}, "Fe": {"c": 0.099, "perpendicular to c": 0.106}, "F": {"c": 0.153, "perpendicular to c": 0.152}}}, "structure": {"cell": {"a": 6.344, "c": 30.877}, "sites": [["Cs", "6c", 0, 0, 0.1333], ["Cs", "6c", 0, 0, 0.2855], ["K", "3a", 0, 0, 0], ["Li", "3b", 0, 0, 0.5], ["Fe", "6c", 0, 0, 0.4159], ["F", "18h", 0.1384, 0.8616, 0.4565], ["F", "18h", 0.1457, 0.8543, 0.6184]], "relaxed_in": "r²SCAN+U (U = 2.5 eV on Fe)", "starting_structure": "a calculated one from the Materials Project"}, "ground_state": {"method": "r²SCAN+U", "program": "dft", "energy_above_hull_meV_per_atom": 0, "magnetic_order": "antiferromagnetic", "kind_of_order_is_decided_in_this_method": false}, "notes_on_the_results": {"notes": ["The optical frequencies at Γ are without the shift of the longitudinal modes, which takes none above the highest.", "The zone's boundary is listed only where a wave doubles the cell. The softest mode there has 51% of its kinetic energy on Cs, 30% on F and 13% on Fe, and moves the atoms mostly perpendicular to c. F moves furthest.", "The forces are those of its calculated antiferromagnetic order at 0 K.", "The remaining notes are on the crystal's structure and ground state.", "The magnetic order is undecided, since the lowest states are too close to rank with confidence.", "The gap depends on the order: in r²SCAN+U and on the same k-points, another state, with a net moment of 10.0 μB per formula unit, has a gap that is 0.08 eV narrower."]}, "run_times": {"this_property": ["r²SCAN+U single point (20 atoms, 32 k-points, spin-polarised): 33 s on 4 vCPUs (AMD EPYC).", "r²SCAN+U single point, 66 runs (spin-polarised): from 11 s (20 atoms, 32 k-points) to 38 s (40 atoms, 16 k-points) on 16 vCPUs (AMD EPYC), summing to 28 min.", "PBEsol+U single point, 2 runs (20 atoms, spin-polarised): 18 s (32 k-points) and 33 s (108 k-points) on 4 vCPUs (AMD EPYC).", "PBEsol+U relaxation (20 atoms, 32 k-points, spin-polarised, 6 steps): 15 s on 16 vCPUs (AMD EPYC).", "PBEsol+U single point with band energies, 2 runs (20 atoms, 108 k-points, spin-polarised): 24 s (bands at 40 k-points) and 24 s (bands at 36 k-points) on 16 vCPUs (AMD EPYC).", "PBEsol+U DFPT permittivity and Born charges with their ground state (20 atoms, 32 k-points, further k-points of its own for the field's response, spin-polarised): 33 s on 16 vCPUs (AMD EPYC).", "phonopy, phonon spectrum and thermal properties from given force constants (20 atoms): 6 s on 4 vCPUs (AMD EPYC).", "phonopy, phonon density of states from given force constants (20 atoms): 4 s on 4 vCPUs (AMD EPYC).", "phonopy, phonon dispersion from given force constants (20 atoms): 2 s on 4 vCPUs (AMD EPYC).", "Together these used 8.0 vCPU-hours."]}}